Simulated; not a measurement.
{"formula": "La5BiSe4", "space_group": "Immm", "property": "Bader charges", "method": {"name": "r²SCAN+rVV10, with Bader's analysis of the density", "program": "our DFT code", "known_error": "In our tests on over 100 crystals, our DFT code's and VASP's mean charges of an element differed by 0.01 e in the median, and by about 0.3 e at most, in perchlorates, where our DFT code's match a calculation with all the electrons."}, "notes": ["Sites are numbered by element in the order of the structure's list, and are given only where an element's atoms differ by 0.05 e or more.", "A Bader charge is not an oxidation state: in a salt it's usually smaller, and in an alloy it also counts how the atoms share the space.", "Our own script averages the atoms' charges, and gives any maximum of the density on a bond between two like atoms of a non-metal or metalloid to those atoms.", "Electrons between the atoms, as in an electride, count as an atom's unless the density has a maximum there.", "The values leave out spin–orbit coupling."], "structure": {"cell": {"a": 4.38, "b": 6.214, "c": 21.866}, "sites": [["La", "2a", 0, 0, 0], ["La", "4i", 0, 0, 0.1996], ["La", "4i", 0, 0, 0.3918], ["Bi", "2d", 0.5, 0, 0.5], ["Se", "4j", 0.5, 0, 0.1005], ["Se", "4j", 0.5, 0, 0.2962]], "relaxed_in": "r²SCAN+rVV10", "starting_structure": "a calculated one from the Alexandria database"}, "values": {"mean_charges_e": {"La": 1.54, "Bi": -1.61, "Se": -1.52}, "charges_of_unlike_sites_e": {"Se1": -1.5, "Se2": -1.55}, "mean_basin_volumes_Å3": {"La": 24.0, "Bi": 42.6, "Se": 33.8}}, "ground_state": {"method": "r²SCAN+rVV10", "program": "our DFT code", "energy_above_hull_meV_per_atom": 28, "magnetic_order": "none"}, "run_times": {"this_property": ["Our DFT code, r²SCAN+rVV10 single point with Bader charges (10 atoms, 336 k-points): 23 s on 16 vCPUs (AMD EPYC)."]}}